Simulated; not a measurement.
{"formula": "TiFeRhAl", "space_group": "F-43m", "property": "point defect", "of": {"defect": "interstitial H"}, "method": {"name": "HSE06 supercell at one k-point, with the atoms held where r²SCAN left them after a search in PBEsol, and corrected for its size", "program": "VASP 6.6.1, with our DFT code for the band gap and the permittivities, and pydefect 0.10.1 for the correction", "known_error": "Hydrogen's levels were 0.09 eV from measured ones on average in eight semiconductors."}, "notes": ["HSE06 may make the gap of a non-magnetic compound of Fe far too wide, as it does pyrite's by over 1 eV, so levels may lie nearer one edge or both than is given.", "The remaining notes are on the crystal's structure and ground state.", "In an intermetallic compound, boride, carbide or silicide of a transition metal, the gap in r²SCAN can be too wide as well as too narrow."], "caution": "Some of these results are doubtful; see the notes after them.", "structure": {"cell": {"a": 5.924}, "sites": [["Ti", "4a", 0, 0, 0], ["Fe", "4c", 0.25, 0.25, 0.25], ["Rh", "4d", 0.75, 0.75, 0.75], ["Al", "4b", 0.5, 0.5, 0.5]], "relaxed_in": "r²SCAN", "starting_structure": "a calculated one from the Open Quantum Materials Database"}, "values": {"host_band_gap_eV": 1.29, "stable_charges": null, "transition_levels": null}, "ground_state": {"method": "r²SCAN", "program": "our DFT code", "energy_above_hull_meV_per_atom": 0, "magnetic_order": "none"}, "notes_on_the_results": {"notes": ["Charges from +1 to −1 were calculated, in a supercell of 64 atoms whose images lie 10.3 Å apart. There, at one mean-value k-point, away from Γ, VASP relaxed 13 defect structures with PBEsol, and then, with r²SCAN, the best at each charge that the defect held. A relaxation stops, often at its first step in the second functional, once it is predicted to gain under 4 meV more in the first or 8 meV in the second, and that gain is counted. One that runs out of steps may have up to 50 meV left. The size correction (after Kumagai and Oba) uses a static permittivity of 54. Across a direct gap of only 0.40 eV that permittivity may be too large, and so the correction too small.", "VASP then ran HSE06 on two of the defect's structures and on the perfect cell, with the atoms held. Those are the states that were stable in r²SCAN or might become so, and the hybrid hasn't tested any other charge. The valence-band top is the perfect cell's highest level, moved by r²SCAN's step from its k-point to the true top, and the gap of 1.3 eV is HSE06's by our DFT code.", "The defect seems to be neutral at every Fermi level, with no level found in the gap. No positive state was found to be stable in the gap (though the crossing (+1/0) lies only 0.20 eV inside the valence band). No negative state was found to be stable in the gap.", "Counting from the valence-band top, the study from r²SCAN's energies, in the same gap, has (+1/0) shallow, under 0.01 eV from the conduction-band bottom by a hydrogen-like model.", "At a charge of 0, with one unpaired electron, it has 1 Fe at 1.56 Å, 1 Rh at 1.68 Å and 1 Al at 1.90 Å.", "At a charge of 0 the host's own atoms have taken moments in the hybrid, which the runs without spin lack. That can make it far too stable, so these levels and energies can't be trusted.", "In our runs such a defect very seldom keeps an odd electron at every Fermi level, so another stable charge and its level may well have been missed. Only its likeliest places were calculated, so a lower one may have been missed. Only the nearest neighbours are listed, so longer bonds may be left out."]}, "run_times": {"this_property": ["Our DFT code, r²SCAN single point (4 atoms, 6×6×6 k-mesh): 3 s on 4 vCPUs (AMD EPYC).", "Our DFT code, HSE06 single point with band energies (4 atoms, 7×7×7 k-mesh, bands at 3 k-points): 51 s on 16 vCPUs (Intel Xeon).", "Our DFT code, r²SCAN single point with band energies (4 atoms, 7×7×7 k-mesh, bands at 4 k-points): 7 s on 4 vCPUs (Intel Xeon).", "Our DFT code, r²SCAN DFPT Γ-point phonons, permittivity and Born charges with their ground state (4 atoms, 9×9×9 k-mesh, 14×14×14 k-mesh for the density and further k-points of its own for the field's response): 73 s on 4 vCPUs (AMD EPYC).", "pydefect, finite-size charge corrections, 13 runs: 2 to 3 s each on 4 vCPUs, summing to 30 s.", "Its runs, timed or not, include those on the perfect crystal, and the semilocal search for the defect's structures."]}}